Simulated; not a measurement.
{"series": "The ions of VMeₙ, in the gas", "what_changes": "the number of Me ligands, n", "about": "These values are gathered from the members' own records, and the series may have further members that aren't given here. A pair of members is compared in the methods that have both. The methods disagree on it if two put it in opposite orders, each by more than any stated margin, and it's otherwise too close to tell if one is within that margin. Signs are counted likewise. A percentage is null where the mean size is within the margin. Agreement between methods doesn't show that they're right.", "quantities": [{"quantity": "the vertical ionisation energy, in eV", "methods_and_checks": ["Single points in PySCF, in a triple-zeta basis with diffuse functions (quadruple zeta for CCSD(T)), on ωB97X-D3(BJ) structures, with a shared spin–orbit shift and, unless the value is vertical, zero-point energy. A member may never have been made. The check that follows covers only the members that are marked as within it. On 24 measured vertical ionisation energies of transition metals' compounds (d⁰ and d¹⁰ halides and oxides, metallocenes and two carbonyls), ωB97M-V is off by a mean of 0.22 eV (2.3%), which passes the limit of 5% that was set beforehand, as do its trends."], "members": [{"member": "VMe", "ωB97M-V": 6.72, "PBE0-D3(BJ)": 6.89, "r²SCAN-D4": 7.03, "B2GP-PLYP-D3(BJ)": 6.71, "CCSD(T)": 6.79}, {"member": "VMe2", "note": "In the reference determinant of CCSD(T), VMe2⁺ at the neutral's structure is a mixture of spins (⟨S²⟩ is 2.30, against 2.00 for a pure triplet), which makes CCSD(T) and B2GP-PLYP-D3(BJ) less sure.", "ωB97M-V": 7.47, "PBE0-D3(BJ)": 7.46, "r²SCAN-D4": 7.41, "B2GP-PLYP-D3(BJ)": 7.56, "CCSD(T)": 7.54}, {"member": "VMe3", "note": "In the reference determinant of CCSD(T), VMe3⁺ at the neutral's structure is a mixture of spins (⟨S²⟩ is 1.13, against 0.75 for a pure doublet), which makes CCSD(T) and B2GP-PLYP-D3(BJ) less sure.", "ωB97M-V": 8.02, "PBE0-D3(BJ)": 7.9, "r²SCAN-D4": 7.65, "B2GP-PLYP-D3(BJ)": 8.16, "CCSD(T)": 8.05}, {"member": "VMe4", "ωB97M-V": 7.43, "PBE0-D3(BJ)": 7.34, "r²SCAN-D4": 7.03, "B2GP-PLYP-D3(BJ)": 7.0, "CCSD(T)": 7.23}], "agreement": {"margin": 0.05, "all methods": {"on_each_member's_sign": {"agree": 4, "disagree": 0}, "on_each_pair's_order": {"agree": 4, "disagree": 0, "too_close_to_tell": 2}}, "PBE0-D3(BJ) against ωB97M-V": {"on_each_member's_sign": {"agree": 4, "disagree": 0}, "on_each_pair's_order": {"agree": 5, "disagree": 0, "too_close_to_tell": 1}, "mean_difference": -0.0125, "mean_absolute_difference_as_percent_of_the_mean_size": 1.3, "mean_absolute_difference_in_changes_between_members_as_percent_of_their_mean_size": 24.1}, "r²SCAN-D4 against ωB97M-V": {"on_each_member's_sign": {"agree": 4, "disagree": 0}, "on_each_pair's_order": {"agree": 4, "disagree": 0, "too_close_to_tell": 2}, "mean_difference": -0.13, "mean_absolute_difference_as_percent_of_the_mean_size": 3.8, "mean_absolute_difference_in_changes_between_members_as_percent_of_their_mean_size": 61.9}, "B2GP-PLYP-D3(BJ) against ωB97M-V": {"on_each_member's_sign": {"agree": 4, "disagree": 0}, "on_each_pair's_order": {"agree": 5, "disagree": 0, "too_close_to_tell": 1}, "mean_difference": -0.0525, "mean_absolute_difference_as_percent_of_the_mean_size": 2.3, "mean_absolute_difference_in_changes_between_members_as_percent_of_their_mean_size": 45.9}, "CCSD(T) against ωB97M-V": {"on_each_member's_sign": {"agree": 4, "disagree": 0}, "on_each_pair's_order": {"agree": 5, "disagree": 0, "too_close_to_tell": 1}, "mean_difference": -0.0075, "mean_absolute_difference_as_percent_of_the_mean_size": 1.2, "mean_absolute_difference_in_changes_between_members_as_percent_of_their_mean_size": 21.6}}}, {"quantity": "the adiabatic ionisation energy, in eV", "methods_and_checks": ["Single points in PySCF, in a triple-zeta basis with diffuse functions (quadruple zeta for CCSD(T)), on ωB97X-D3(BJ) structures, with a shared spin–orbit shift and, unless the value is vertical, zero-point energy. A member may never have been made. Each ion has the lowest form that any start reached. Other isomers weren't searched for, and may lie lower. The check that follows covers only the members that are marked as within it. On 23 measured adiabatic ionisation energies of transition metals' compounds (small oxides, carbonyls, Cp compounds and three monofluorides), ωB97M-V is off by a mean of 0.22 eV (2.9%), which passes the limit of 5% that was set beforehand, as do its trends."], "members": [{"member": "VMe", "note": "VMe⁺ keeps 1 imaginary mode, of up to 370i cm⁻¹, which pushing the atoms that way didn't remove.", "ωB97M-V": 6.67, "PBE0-D3(BJ)": 6.83, "r²SCAN-D4": 6.96, "B2GP-PLYP-D3(BJ)": 6.66, "CCSD(T)": 6.74}, {"member": "VMe2", "note": "VMe2⁺ has 2 new V–H contacts at a bonding distance (2.04 Å) and 1 new C–C contact at a bonding distance (1.53 Å). So this value isn't comparable with an intact ion's.", "ωB97M-V": 6.46, "PBE0-D3(BJ)": 6.43, "r²SCAN-D4": 6.69, "B2GP-PLYP-D3(BJ)": 6.42, "CCSD(T)": 6.64}, {"member": "VMe3", "note": "VMe3⁺ has 2 new V–H contacts at a bonding distance (2.03, 2.05 Å) and 1 new C–C contact at a bonding distance (1.53 Å). So this value isn't comparable with an intact ion's.", "ωB97M-V": 6.51, "PBE0-D3(BJ)": 6.48, "r²SCAN-D4": 6.73, "B2GP-PLYP-D3(BJ)": 6.49, "CCSD(T)": 6.63}, {"member": "VMe4", "ωB97M-V": 7.19, "PBE0-D3(BJ)": 7.11, "r²SCAN-D4": 6.84, "B2GP-PLYP-D3(BJ)": 6.83, "CCSD(T)": 7.05}], "agreement": {"margin": 0.05, "all methods": {"on_each_member's_sign": {"agree": 4, "disagree": 0}, "on_each_pair's_order": {"agree": 4, "disagree": 1, "too_close_to_tell": 1}}, "PBE0-D3(BJ) against ωB97M-V": {"on_each_member's_sign": {"agree": 4, "disagree": 0}, "on_each_pair's_order": {"agree": 5, "disagree": 0, "too_close_to_tell": 1}, "mean_difference": 0.005, "mean_absolute_difference_as_percent_of_the_mean_size": 1.1, "mean_absolute_difference_in_changes_between_members_as_percent_of_their_mean_size": 30.6}, "r²SCAN-D4 against ωB97M-V": {"on_each_member's_sign": {"agree": 4, "disagree": 0}, "on_each_pair's_order": {"agree": 4, "disagree": 1, "too_close_to_tell": 1}, "mean_difference": 0.0975, "mean_absolute_difference_as_percent_of_the_mean_size": 4.1, "mean_absolute_difference_in_changes_between_members_as_percent_of_their_mean_size": 82.1}, "B2GP-PLYP-D3(BJ) against ωB97M-V": {"on_each_member's_sign": {"agree": 4, "disagree": 0}, "on_each_pair's_order": {"agree": 5, "disagree": 0, "too_close_to_tell": 1}, "mean_difference": -0.107, "mean_absolute_difference_as_percent_of_the_mean_size": 1.6, "mean_absolute_difference_in_changes_between_members_as_percent_of_their_mean_size": 45.5}, "CCSD(T) against ωB97M-V": {"on_each_member's_sign": {"agree": 4, "disagree": 0}, "on_each_pair's_order": {"agree": 5, "disagree": 0, "too_close_to_tell": 1}, "mean_difference": 0.0575, "mean_absolute_difference_as_percent_of_the_mean_size": 1.9, "mean_absolute_difference_in_changes_between_members_as_percent_of_their_mean_size": 43.0}}}, {"quantity": "the adiabatic electron affinity, in eV", "methods_and_checks": ["Single points in PySCF, in a triple-zeta basis with diffuse functions (quadruple zeta for CCSD(T)), on ωB97X-D3(BJ) structures, with a shared spin–orbit shift and, unless the value is vertical, zero-point energy. A member may never have been made. Each ion has the lowest form that any start reached. Other isomers weren't searched for, and may lie lower. The check that follows covers only the members that are marked as within it. On 36 measured adiabatic electron affinities of transition metals' compounds (mostly oxides and carbonyls, with only two halides), ωB97M-V is off by a mean of 0.20 eV (9.8%), which passes the limit of 12% that was set beforehand, as do its trends."], "members": [{"member": "VMe", "ωB97M-V": 0.66, "PBE0-D3(BJ)": 0.48, "r²SCAN-D4": 0.46, "B2GP-PLYP-D3(BJ)": 0.61, "CCSD(T)": 0.78}, {"member": "VMe2", "ωB97M-V": 0.57, "PBE0-D3(BJ)": 0.65, "r²SCAN-D4": 0.69, "B2GP-PLYP-D3(BJ)": 0.5, "CCSD(T)": 0.63}, {"member": "VMe3", "ωB97M-V": 1.09, "PBE0-D3(BJ)": 1.04, "r²SCAN-D4": 0.99, "B2GP-PLYP-D3(BJ)": 1.03, "CCSD(T)": 1.12}, {"member": "VMe4", "ωB97M-V": 1.68, "PBE0-D3(BJ)": 1.52, "r²SCAN-D4": 1.3, "B2GP-PLYP-D3(BJ)": 1.43, "CCSD(T)": 1.55}], "agreement": {"margin": 0.05, "all methods": {"on_each_member's_sign": {"agree": 4, "disagree": 0}, "on_each_pair's_order": {"agree": 5, "disagree": 1}}, "PBE0-D3(BJ) against ωB97M-V": {"on_each_member's_sign": {"agree": 4, "disagree": 0}, "on_each_pair's_order": {"agree": 5, "disagree": 1}, "mean_difference": -0.0775, "mean_absolute_difference_as_percent_of_the_mean_size": 11.8, "mean_absolute_difference_in_changes_between_members_as_percent_of_their_mean_size": 23.7}, "r²SCAN-D4 against ωB97M-V": {"on_each_member's_sign": {"agree": 4, "disagree": 0}, "on_each_pair's_order": {"agree": 5, "disagree": 1}, "mean_difference": -0.14, "mean_absolute_difference_as_percent_of_the_mean_size": 20.0, "mean_absolute_difference_in_changes_between_members_as_percent_of_their_mean_size": 42.6}, "B2GP-PLYP-D3(BJ) against ωB97M-V": {"on_each_member's_sign": {"agree": 4, "disagree": 0}, "on_each_pair's_order": {"agree": 6, "disagree": 0}, "mean_difference": -0.108, "mean_absolute_difference_as_percent_of_the_mean_size": 10.8, "mean_absolute_difference_in_changes_between_members_as_percent_of_their_mean_size": 16.2}, "CCSD(T) against ωB97M-V": {"on_each_member's_sign": {"agree": 4, "disagree": 0}, "on_each_pair's_order": {"agree": 6, "disagree": 0}, "mean_difference": 0.02, "mean_absolute_difference_as_percent_of_the_mean_size": 8.5, "mean_absolute_difference_in_changes_between_members_as_percent_of_their_mean_size": 20.7}}}, {"quantity": "the peak of the total cross section for ionisation by electrons, in Å²", "methods_and_checks": ["The binary-encounter-Bethe (BEB) model, on PySCF's Hartree–Fock orbitals with its threshold moved to DFT's ionisation energy, or on G₀W₀'s levels from ωB97X-D3(BJ). Both have core potentials beyond Ne. On 1 measured peak cross section of a transition metal's compound, BEB on Hartree–Fock's levels is off by 0.30 Å² (2.0%), but that is too few to judge."], "members": [{"member": "VMe", "BEB on Hartree–Fock's levels": 7.62, "BEB on G₀W₀'s levels": 8.96}, {"member": "VMe2", "BEB on Hartree–Fock's levels": 10.7, "BEB on G₀W₀'s levels": 11.8}, {"member": "VMe3", "BEB on Hartree–Fock's levels": 13.6, "BEB on G₀W₀'s levels": 14.9}, {"member": "VMe4", "BEB on Hartree–Fock's levels": 15.9, "BEB on G₀W₀'s levels": 18.1}], "agreement": {"BEB on G₀W₀'s levels against BEB on Hartree–Fock's levels": {"on_each_member's_sign": {"agree": 4, "disagree": 0}, "on_each_pair's_order": {"agree": 6, "disagree": 0}, "mean_difference": 1.49, "mean_absolute_difference_as_percent_of_the_mean_size": 12.4, "mean_absolute_difference_in_changes_between_members_as_percent_of_their_mean_size": 12.0}}}, {"quantity": "the mean static electronic polarisability, in Å³", "methods_and_checks": ["ωB97M-V without its VV10 term, in PySCF, with all electrons in x2c-TZVPPall and diffuse functions. The polarisability is the electronic part alone, from the dipole in small static fields. The check that follows covers only the members that are marked as within it. On 16 measured polarisabilities (of hydrides, halides, three metallocenes and OsO4), ωB97M-V is off by a mean of 0.31 Å³ (3.6%), which passes the limit of 6% that was set beforehand, as do its trends."], "members": [{"member": "VMe", "ωB97M-V": 13.2}, {"member": "VMe2", "ωB97M-V": 10.8}, {"member": "VMe3", "ωB97M-V": 12.1}, {"member": "VMe4", "ωB97M-V": 14.5}]}]}